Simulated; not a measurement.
{"formula": "C6H16GeI2P2", "space_group": "P-1", "property": "refractive index and optical absorption", "method": {"name": "r²SCAN+rVV10 by independent particles, moved to HSE06's gap, without excitons, local fields, phonons or spin–orbit coupling", "program": "dft", "known_error": "In our tests on three crystals of molecules or rare-gas atoms the refractive index was 6 to 9% too high, partly because their relaxed cells are denser than the measured ones."}, "notes": ["Local fields, which are strong in a molecule or a molecular ion, would lower the index most along its bonds, and can halve the birefringence. If p, d or f levels of I form a band edge, spin–orbit coupling mixes them, which can brighten a weak or forbidden transition, though not one that parity forbids, and can shrink the spread between polarisations.", "The onsets rest on HSE06's gap, which is too narrow in such crystals, and leave out excitons, which lower a real edge and so take back much of that error, or reverse it. In our two tests, that gap lay 0.3 and 0.4 eV above the measured edge of absorption.", "Coordinates of k are in the reciprocal axes of the conventional cell.", "The remaining notes are on the crystal's structure and ground state.", "In a crystal of molecules, the gap in r²SCAN+rVV10 was typically 35 to 45% narrower than by G₀W₀ in our tests."], "caution": "Some of these results are doubtful; see the notes after them.", "structure": {"cell": {"a": 7.548, "b": 7.656, "c": 12.426, "alpha": 74.79, "beta": 81.24, "gamma": 73.4}, "sites": [["Ge", "2i", 0.1971, 0.2819, 0.1698], ["C", "2i", 0.0095, 0.8992, 0.3019], ["C", "2i", 0.1124, 0.9382, 0.6498], ["C", "2i", 0.241, 0.5386, 0.6745], ["C", "2i", 0.2872, 0.7047, 0.8469], ["C", "2i", 0.3381, 0.782, 0.1561], ["C", "2i", 0.3789, 0.8408, 0.3674], ["P", "2i", 0.1239, 0.7149, 0.7514], ["P", "2i", 0.2389, 0.9375, 0.2491], ["H", "2i", 0.0259, 0.7657, 0.3642], ["H", "2i", 0.0509, 0.1147, 0.7692], ["H", "2i", 0.0557, 0.9279, 0.5765], ["H", "2i", 0.1568, 0.5418, 0.6098], ["H", "2i", 0.2532, 0.9546, 0.624], ["H", "2i", 0.2428, 0.828, 0.8825], ["H", "2i", 0.2652, 0.4015, 0.7324], ["H", "2i", 0.2489, 0.8145, 0.0886], ["H", "2i", 0.2953, 0.5797, 0.9148], ["H", "2i", 0.3227, 0.9159, 0.4333], ["H", "2i", 0.3481, 0.6383, 0.2045], ["H", "2i", 0.3737, 0.5671, 0.6371], ["H", "2i", 0.382, 0.6925, 0.3979], ["H", "2i", 0.4226, 0.6995, 0.7996], ["H", "2i", 0.4757, 0.7985, 0.121], ["H", "2i", 0.4802, 0.1447, 0.6581], ["I", "2i", 0.1262, 0.2264, 0.9613], ["I", "2i", 0.2558, 0.3225, 0.4018]], "relaxed_in": "r²SCAN+rVV10", "starting_structure": "a measured one from the Crystallography Open Database"}, "values": {"refractive_index_at_long_wavelengths": 1.95, "electronic_permittivity": 3.82, "refractive_index_at_589_nm": 2.03, "refractive_index_at_589_nm_by_polarisation": {"at 24° from a": 1.91, "at 33° from b": 1.94, "at 13° from c": 2.24}, "birefringence_at_long_wavelengths": 0.244, "birefringence_at_589_nm": 0.327, "abbe_number": 15, "onset_of_direct_absorption_at_1_per_μm_eV": 3.77, "onset_above_band_gap_eV": 0.21, "onset_of_direct_absorption_at_10_per_μm_eV": 3.88, "direct_absorption_at_589_nm_per_μm": 0, "efficiency_of_an_ideal_solar_cell_0.5_μm_thick_by_direct_absorption_percent": 0.5}, "ground_state": {"method": "r²SCAN+rVV10", "program": "dft", "energy_above_hull_meV_per_atom": 24, "magnetic_order": "none"}, "notes_on_the_results": {"notes": ["Every transition is moved up by 0.56 eV, which makes the least direct gap 3.56 eV, as in HSE06. That is also its band gap.", "The transition across r²SCAN+rVV10's least direct gap, at the zone-boundary point k = (0, 0, 0.5), is forbidden or nearly so: its Kane energy 2|p|²/m is under 0.01 eV. The first transition at that point whose mean Kane energy is 1 eV or more lies 0.29 eV higher.", "Some polarisation reaches 1 per μm at 3.67 eV, and at 4.00 eV all of them do, a spread of 0.34 eV. The first polarisation lies at 9° from c and the last at 24° from b, 85° apart.", "Up to 11 eV, the mean ε₂, smoothed by 0.1 eV, has peaks of 4.4 at 4.0 eV, 3.7 at 4.8 eV, 3.5 at 5.6 eV and 4.5 at 7.2 eV.", "Spin–orbit coupling, which is left out, narrows the least direct gap by 0.10 eV, and may move the onsets by as much."]}, "run_times": {"this_property": ["HSE06 single point with band energies (54 atoms, 18 k-points, bands at 6 k-points): 46 s on 32 vCPUs (Intel Xeon).", "r²SCAN+rVV10 single point with independent-particle optics (54 atoms, 32 k-points, 8-point k-mesh for the optics, 246 bands, k·p interpolation between the k-points): 60 s on 16 vCPUs (Intel Xeon).", "r²SCAN+rVV10 single point with independent-particle optics (54 atoms, 32 k-points, 1 k-point for the optics, 81 empty bands): 55 s on 16 vCPUs (Intel Xeon).", "Together these used 55 vCPU-minutes."]}}